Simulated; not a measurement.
{"formula": "Y3Ag4", "space_group": "I4/mmm", "property": "altermagnetism and spin splitting", "method": {"name": "r²SCAN", "program": "dft", "known_error": "Its classing of a given order agreed with a second analysis for all 137 antiferromagnets in our tests, so it is as sure as the calculated order and structure."}, "notes": ["These values belong to the calculated collinear order, which may well not be the real one, and another order would have others.", "The remaining notes are on the crystal's structure and ground state.", "r²SCAN can give a metal moments that are too large, or that the real one lacks, and can choose the wrong order."], "caution": "The crystal's structure or ground state is in some doubt; see the notes after the results.", "structure": {"cell": {"a": 3.733, "c": 23.147}, "sites": [["Y", "2a", 0, 0, 0], ["Y", "4e", 0, 0, 0.301], ["Ag", "4e", 0, 0, 0.1317], ["Ag", "4e", 0, 0, 0.4326]], "relaxed_in": "r²SCAN", "starting_structure": "a calculated one from the Alexandria database"}, "values": {"is_altermagnet": false, "largest_spin_moment_within_a_sphere_μB": 0.26}, "ground_state": {"method": "r²SCAN", "program": "dft", "energy_above_hull_meV_per_atom": 56, "magnetic_order": "antiferromagnetic", "kind_of_order_is_decided_in_this_method": false}, "notes_on_the_results": {"notes": ["In the calculated order, spins are parallel out to 8.35 Å, and opposed in all of the Y2–Y2 pairs at 9.21 Å and in none at 9.81 Å. An element's sites are numbered as they come in the structure. The real crystal's pattern can be another.", "It isn't an altermagnet, since a translation takes one spin's atoms to the other's, which makes the two spins' bands the same at every k-point. None of the orders that were searched is one.", "The remaining notes are on the crystal's structure and ground state.", "The magnetic order is undecided, since the lowest states are too close to rank with confidence."]}}